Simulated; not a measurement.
{"formula": "Ti3Cu", "space_group": "P4/mmm", "property": "electric field gradients and quadrupole couplings", "method": {"name": "r²SCAN", "program": "dft", "known_error": "In our tests on 74 crystals, 83 quadrupole couplings of various elements lay typically 10% from the measured ones, and within 25% four times in five, though small ones can be far off."}, "notes": ["The gradients are for atoms at rest. Vzz is the tensor's principal value of largest size. A coupling is the size of eQVzz/h, for the isotope's tabulated quadrupole moment Q (Stone, IAEA, INDC(NDS)-0833, 2021). A site's number counts its element's sites in the structure's order."], "caution": "Some of these results are doubtful; see the notes after them.", "structure": {"cell": {"a": 2.885, "c": 7.535}, "sites": [["Ti", "1a", 0, 0, 0], ["Ti", "2h", 0.5, 0.5, 0.267], ["Cu", "1b", 0, 0, 0.5]], "relaxed_in": "r²SCAN", "starting_structure": "a calculated one from the Alexandria database"}, "values": {"sites": {"Ti1": {"Vzz_1e21_V_per_m2": -1.34, "asymmetry": 0.0, "isotope": "49Ti", "quadrupole_coupling_size_MHz": 8.01, "highest_NQR_line_MHz": 1.72}, "Ti2": {"Vzz_1e21_V_per_m2": 0.43, "asymmetry": 0.0, "isotope": "49Ti", "quadrupole_coupling_size_MHz": 2.57, "highest_NQR_line_MHz": 0.552}, "Cu": {"Vzz_1e21_V_per_m2": -2.83, "asymmetry": 0.0, "Vzz_axis": "along c", "isotope": "63Cu", "quadrupole_coupling_size_MHz": 15.1, "highest_NQR_line_MHz": 7.53}}}, "ground_state": {"method": "r²SCAN", "program": "dft", "energy_above_hull_meV_per_atom": 37, "magnetic_order": "none"}, "notes_on_the_results": {"notes": ["By Löwdin's projections, Cu's d orbitals hold 9.67 electrons, and dxy + dx²−y² − (dxz + dyz)/2 − dz² is 0.00, with z along the axis of Vzz. These counts move charge from anions to cations, so they compare only between sites with like neighbours, and to about 0.03 electron. A positive imbalance makes Vzz more positive, but uneven p orbitals, which aren't counted, often outweigh it.", "At Ti1 and Ti2, a coarser mesh of k-points may change the gradient by up to a quarter, or by 0.04 × 10²¹ V/m² where it is small."]}, "run_times": {"this_property": ["r²SCAN single point with electric field gradients (4 atoms, 15,680 k-points): 17 s on 16 vCPUs (AMD EPYC).", "r²SCAN single point with electric field gradients (4 atoms, 6,174 k-points): 31 s on 4 vCPUs (AMD EPYC).", "r²SCAN single point (4 atoms, 3,380 k-points): 26 s on 4 vCPUs (AMD EPYC).", "Together these used 8.3 vCPU-minutes."]}}